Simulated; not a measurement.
{"formula": "BaWO4", "space_group": "I4_1/a", "property": "the band gap as a Kohn–Sham gap plus an explicit derivative discontinuity", "method": {"name": "the GLLB-SC potential, starting from the crystal as relaxed in r²SCAN", "program": "GPAW 26.7.0", "run_in": "GLLB-SC", "in_general": "Kuisma and colleagues' potential (2010) models exact exchange, and jumps when an electron is added. It runs self-consistently on the ground state's structure, in any antiferromagnetic order, without spin–orbit coupling. Against measured gaps (Tran and Blaha's list, 2017), at measured cells, ours err by 0.35 eV without bias for 29 common s–p semiconductors. They average 0.8 eV too high for 19 wide-gap insulators, and 0.9 too low for four copper(I) compounds. GPAW gives the levels and the discontinuity, and our own scripts find the band edges. Any check in JDFTx uses pseudopotentials from an atomic solver of our own, since it can't read GPAW's files."}, "structure": {"origin_choice": 2, "cell": {"a": 5.644, "c": 12.687}, "sites": [["Ba", "4a", 0, 0.25, 0.125], ["W", "4b", 0, 0.25, 0.625], ["O", "16f", 0.125, 0.0196, 0.7036]], "relaxed_in": "r²SCAN", "starting_structure": "a calculated one from the Materials Project"}, "values": {"band_gap_in_GLLB-SC_in_eV": 7.42, "excess_of_the_least_direct_gap_over_the_band_gap_in_GLLB-SC_in_eV": 0}, "notes_on_the_results": {"notes": ["Band gap in GLLB-SC, by GPAW, on the structure that r²SCAN gave: 7.42 eV, direct, at Γ.", "The Kohn–Sham levels lie 5.72 eV apart, and the derivative discontinuity raises the empty ones by 1.70 eV.", "Band gap in r²SCAN itself, by our DFT code in the ground state: 5.25 eV, indirect, from Γ to the zone-boundary point k = (0, 0, 1). Here k is in the reciprocal axes of the conventional cell."]}, "run_times": {"this_calculation": ["GPAW, GLLB-SC ground state and band-edge search (12 atoms, 4×4×4 k-mesh): 1.7 min on 16 vCPUs (AMD EPYC)."]}}